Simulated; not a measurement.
{"formula": "Ba(AsF6)F", "space_group": "P-1", "property": "point defect", "of": {"defect": "interstitial H"}, "method": {"name": "r²SCAN supercell at one k-point, searched from several starting structures in PBEsol, corrected for its size, and set against HSE06's band edges", "program": "VASP 6.6.1, with our DFT code for the band edges and the permittivity, and pydefect 0.10.1 for the correction"}, "notes": ["Charges from +1 to −1 were calculated, in a supercell of 90 atoms whose images lie 10.9 Å apart. There, at one mean-value k-point, away from Γ, VASP relaxed eleven defect structures with PBEsol, and then, with r²SCAN, the best at each charge that the defect held. A relaxation stops, often at its first step in the second functional, once it is predicted to gain under 4 meV more in the first or 8 meV in the second, and that gain is counted. One that runs out of steps may have up to 50 meV left. The size correction (after Kumagai and Oba) uses a static permittivity of 6.8 to 8.1 by axis.", "Only its likeliest places were calculated, so a lower one may have been missed. Only the nearest neighbours are listed, so longer bonds may be left out. HSE06 often makes so wide a gap too narrow, by a few tenths of an eV or, in the widest, by over 2 eV, so levels may lie further from one edge or both than is given, and one just inside the true gap may be missed. The edges' error also passes into the formation energies of charged states, and of those with a shallow or localised carrier.", "The remaining notes are on the crystal's structure and ground state.", "The gap of a halide in r²SCAN is typically 25 to 35% too narrow, by our tests."], "values": {"host_band_gap_eV": 6.39, "stable_charges": [1, -1], "transition_levels": [{"charges": "+1/-1", "above_valence_band_eV": 4.36, "below_conduction_band_eV": 2.03}], "formation_energy_with_fermi_level_at_valence_band_top_eV": {"+1": -3.17, "0": 1.73, "-1": 5.54}, "formation_energy_with_fermi_level_in_mid_gap_eV": 0.02, "growth_for_these_energies": {"favours_the_defect": "most", "chemical_potentials_from_elements_at_0_K_eV": {"H": -0.79}, "in_equilibrium_with": ["solid AsF₃ from the Materials Project", "solid BaHF₃ (structure by analogy)", "solid BaH₆F₈ from the Materials Project"]}}, "structure": {"cell": {"a": 4.75, "b": 7.469, "c": 7.633, "alpha": 106.83, "beta": 102.17, "gamma": 90.23}, "sites": [["Ba", "2i", 0.1691, 0.3368, 0.2783], ["As", "2i", 0.3543, 0.1872, 0.7902], ["F", "2i", 0.0882, 0.0642, 0.846], ["F", "2i", 0.1305, 0.1816, 0.5783], ["F", "2i", 0.212, 0.3956, 0.9007], ["F", "2i", 0.2851, 0.5809, 0.5994], ["F", "2i", 0.3776, 0.6884, 0.2565], ["F", "2i", 0.4258, 0.7995, 0.9905], ["F", "2i", 0.4899, 0.977, 0.6895]], "relaxed_in": "r²SCAN", "starting_structure": "a guess, made by putting other elements into another crystal's structure, and relaxing or resizing it with learned potentials"}, "ground_state": {"method": "r²SCAN", "program": "our DFT code", "energy_above_hull_meV_per_atom": 0, "magnetic_order": "none"}, "notes_on_the_results": {"notes": ["Aligned by the mean electrostatic potential, HSE06's valence-band top lies 0.99 eV below r²SCAN's, and its conduction-band bottom 0.62 eV above r²SCAN's, whose gap is 4.77 eV with the supercell's settings. Unless it is said below, a deep level stays put while those edges move, so its depth changes by that edge's shift.", "The level (+1/−1) takes more than one electron at once (negative U), and there the charge 0 lies 0.55 eV higher.", "At a charge of +1, it has 2 F at 1.14 Å. At a charge of −1, it has 2 F at 1.10 to 1.16 Å, and one F atom has moved 0.7 Å towards it.", "From H₂ gas at 1000 K and 1 bar, whatever else that would form, H⁺ costs −3.25 eV with the Fermi level at the valence-band top.", "H is bonded at −1 as it is at +1, so it isn't a hydride there, and the two electrons are on the host.", "F₂ and H₂ are taken as no richer than at 1000 K and 1 bar, and all else is at 0 K. Steam and hydrogen's other gaseous compounds are counted only as solids at 0 K, so in a crystal that hydrogen reduces easily the true formation energy is higher. With the Fermi level less than 3.17 eV above the valence-band top, or less than 0.84 eV below the conduction-band bottom, its energy is below zero, so it would form until it had pushed the Fermi level back."], "on_the_method": {"known_error": "This sort of defect wasn't checked systematically, but donors' levels deeper than 0.1 eV were 0.4 eV from measured ones on average, and anion vacancies' 0.6 eV; formation energies were 0.5 eV off for Schottky and Frenkel pairs, nearly all in halides, and a like calculation of neutral oxygen vacancies was 0.8 eV off."}}, "run_times": {"this_property": ["Our DFT code, r²SCAN single point (18 atoms, 45 k-points): 18 s on 4 vCPUs (AMD EPYC).", "Our DFT code, HSE06 single point with band energies (18 atoms, 24 k-points, bands at 3 k-points): 83 s on 16 vCPUs (AMD EPYC).", "Our DFT code, r²SCAN single point with band energies (18 atoms, 72 k-points, bands at 4 k-points): 8 s on 16 vCPUs (AMD EPYC).", "Our DFT code, r²SCAN DFPT Γ-point phonons, permittivity and Born charges with their ground state (18 atoms, 45 k-points, further k-points of its own for the field's response): 59 s on 16 vCPUs (AMD EPYC).", "pydefect, finite-size charge corrections, 11 runs: 2 to 3 s each on 4 vCPUs, summing to 30 s.", "Its runs, timed or not, include those on the perfect crystal, and any on an element, but not those behind its hull of competing phases."]}}